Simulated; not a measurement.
{"formula": "Rb2Cu3RhF12", "space_group": "R-3m", "property": "magnetic ground state among collinear orders", "method": {"name": "r²SCAN+U (U = 3 eV on Cu)", "program": "dft", "known_error": "It can choose the wrong order, or give one to a crystal that really has none, and on three antiferromagnets of divalent Cu in our tests, r²SCAN with a U made the strongest coupling 1.3 to 1.9 times the measured one. Its competing phases and elements may have used any of our builds. Put on one zero, their energies agreed within 0.13 meV per atom in nine of ten, but about one magnetic run in fifty ended in another state."}, "notes": ["The moments are spins alone, and a site's is that within a sphere whose radius is about 0.4 of its atom's shortest bond. That holds only a third to three quarters of a 4d or 5d ion's spin.", "A label such as F1 counts that element's sites, in the structure's order.", "Where Cu is beyond divalent, the gap and the moments can be false: r²SCAN with a U gave both to LaCuO₃, whose films are paramagnetic metals (Wang et al., arXiv:2504.07369, 2025)."], "caution": "Some of these results are doubtful; see the notes after them.", "values": {"magnetic_order": "ferrimagnetic", "kind_of_order_is_decided_in_this_method": true, "net_moment_μB_per_formula_unit": 0.0, "site_moments_μB": {"Cu": [0.8, -0.8], "Rh": -0.58, "F1": [0.09, 0.0], "F2": -0.04}, "list_of_orders": [{"order": "the ground state's order (spins opposed in 2/3 of the Cu–Cu pairs at 3.50 Å, 2/3 of the Cu–Rh pairs at 3.87 Å and 2/3 of the Cu–Cu pairs at 6.06 Å)", "energy_meV_per_magnetic_atom": -12.1}, {"order": "spins opposed in 2/3 of the Cu–Cu pairs at 3.50 Å, 1/3 of the Cu–Rh pairs at 3.87 Å and 2/3 of the Cu–Cu pairs at 6.06 Å", "energy_meV_per_magnetic_atom": -10.7}, {"order": "spins opposed in 2/3 of the Cu–Cu pairs at 3.50 Å, 2/3 of the Cu–Rh pairs at 3.87 Å and 1/3 of the Cu–Cu pairs at 6.06 Å", "energy_meV_per_magnetic_atom": -7.2}, {"order": "parallel spins", "energy_meV_per_magnetic_atom": 0}, {"order": "Cu opposed to Rh (spins opposed in none of the Cu–Cu pairs at 3.50 Å, all of the Cu–Rh pairs at 3.87 Å and none of the Cu–Cu pairs at 6.06 Å)", "energy_meV_per_magnetic_atom": 8.2}]}, "structure": {"cell": {"a": 7.001, "c": 19.797}, "sites": [["Rb", "6c", 0, 0, 0.3935], ["Cu", "9d", 0.5, 0, 0.5], ["Rh", "3a", 0, 0, 0], ["F", "18h", 0.1325, 0.8675, 0.1887], ["F", "18h", 0.1322, 0.8678, 0.9467]], "relaxed_in": "r²SCAN+U (U = 3 eV on Cu)", "starting_structure": "a calculated one from the Alexandria database"}, "ground_state": {"method": "r²SCAN+U", "program": "dft", "energy_above_hull_meV_per_atom": 21}, "notes_on_the_results": {"notes": ["By their coarse meshes of k-points, the list's energies can be several meV off.", "Spins are opposed in 2/3 of the Cu–Cu pairs at 3.50 Å and in 2/3 of the Cu–Rh pairs at 3.87 Å.", "This is the lowest state found from ten collinear starts. The list's distances and energies, per Cu or Rh atom, are from rougher runs with fewer k-points, on the structure relaxed from parallel spins. With the two compared states relaxed and with the full k-points, this state lies 13.7 meV per Cu or Rh atom below parallel spins. The list leaves out further states, from −6.9 up.", "In its magnetic order, a distortion strains the crystal by up to 0.3% and shifts atoms by up to 0.04 Å, which is averaged out in the structure that is given. Before that averaging, 2/3 of Cu has 6 F (4 at 1.90 and 2 at 2.30 Å) and 1/3 has 6 F (4 at 1.90 and 2 at 2.26 Å).", "The electrons with a U may settle in several states, and this is the lowest that a search found in this cell.", "The crystal has moments on Rh, which has no U, and in our tests on such compounds the gap in r²SCAN+U was typically a third of HSE06's.", "The ground state leaves out spin–orbit coupling, which is strong on Rh, and can change or remove the moments, and with them the order and any gap."]}}